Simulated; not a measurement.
{"formula": "Mg(NO3)2", "space_group": "Pca2_1", "property": "Bader charges", "method": {"name": "r²SCAN, with Bader's analysis of the density", "program": "our DFT code", "known_error": "In our tests on over 100 crystals, our DFT code's and VASP's mean charges of an element differed by 0.01 e in the median, and by about 0.3 e at most, in perchlorates, where our DFT code's match a calculation with all the electrons."}, "notes": ["A Bader charge is not an oxidation state: in a salt it's usually smaller, and in an alloy it also counts how the atoms share the space.", "Our own script averages the atoms' charges, and gives any maximum of the density on a bond between two like atoms of a non-metal or metalloid to those atoms.", "The remaining notes are on the crystal's structure and ground state.", "The gap in r²SCAN is typically 20 to 30% too narrow, by our tests."], "caution": "The crystal's structure or ground state is in some doubt; see the notes after the results.", "structure": {"cell": {"a": 7.497, "b": 15.114, "c": 7.383}, "sites": [["Mg", "4a", 0.0121, 0.1201, 0], ["Mg", "4a", 0.0177, 0.6267, 0.0233], ["N", "4a", 0.147, 0.714, 0.686], ["N", "4a", 0.1592, 0.2026, 0.658], ["N", "4a", 0.1631, 0.9475, 0.8532], ["N", "4a", 0.1754, 0.4554, 0.8553], ["O", "4a", 0.0317, 0.9419, 0.7502], ["O", "4a", 0.0488, 0.2631, 0.682], ["O", "4a", 0.0476, 0.7243, 0.8204], ["O", "4a", 0.0538, 0.4537, 0.7405], ["O", "4a", 0.1485, 0.769, 0.5606], ["O", "4a", 0.1445, 0.1319, 0.7432], ["O", "4a", 0.1629, 0.0023, 0.9796], ["O", "4a", 0.1788, 0.5156, 0.9704], ["O", "4a", 0.2058, 0.3973, 0.3553], ["O", "4a", 0.2058, 0.8981, 0.3313], ["O", "4a", 0.2152, 0.2126, 0.0491], ["O", "4a", 0.2452, 0.6474, 0.6783]], "relaxed_in": "r²SCAN", "starting_structure": "a calculated one from the Materials Project"}, "values": {"mean_charges_e": {"Mg": 1.79, "N": 0.94, "O": -0.61}, "mean_basin_volumes_Å3": {"Mg": 5.0, "N": 5.7, "O": 14.4}}, "ground_state": {"method": "r²SCAN", "program": "our DFT code", "energy_above_hull_meV_per_atom": 7, "magnetic_order": "none"}, "notes_on_the_results": {"notes": ["The remaining notes are on the crystal's structure and ground state.", "The crystal lies 7 meV per atom above another structure of this formula, one from the Materials Project in space group Pa-3."]}, "run_times": {"this_property": ["Our DFT code, r²SCAN single point with Bader charges (72 atoms, 48 k-points): 69 s on 16 vCPUs (Intel Xeon)."]}}